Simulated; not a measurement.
{"formula": "CuIn2AsSe2", "space_group": "I-4m2", "property": "surface energy and work function", "of": {"face": "(1 0 1)", "terminations": ["Se, with In at 0.37 Å beneath it as cut", "In, with As at 0.36 Å beneath it as cut"]}, "method": {"name": "r²SCAN+rVV10 on a slab", "program": "dft", "known_error": "In our r²SCAN tests, work functions were 0.2 eV too low on average and up to 0.7 (37 faces of 16 crystals), and five elements' mean surface energies within 21% of measurement; compounds' are untested."}, "notes": ["The surface stress is rough: in our test on one face of a metal, it went from 0.8 to 1.9 N/m with the mesh and the thickness.", "The cut breaks 2.7 Cu–Se (2.42 Å), 2.7 In–As (2.61 Å) and 2.7 In–Se (2.63 Å) bonds per nm², for the two new faces together.", "The slab's two sides differ, so its energy and stress are their means, and any pair of numbers is in the order of the terminations.", "The slab is bare and stoichiometric. A learned potential (PET-OMat) chose its cut and starting positions, from which r²SCAN+rVV10 relaxed it, with its middle held. A reconstruction may have been missed, and no other thickness was tried.", "The remaining notes are on the crystal's structure and ground state.", "r²SCAN+rVV10 puts Cu's and Ag's filled d levels too high, so such a compound's gap is typically 0.6 to 1.1 eV too narrow, and can close."], "structure": {"cell": {"a": 4.189, "c": 17.451}, "sites": [["Cu", "2a", 0, 0, 0], ["In", "4e", 0, 0, 0.3391], ["As", "2c", 0, 0.5, 0.25], ["Se", "4f", 0, 0.5, 0.57]], "relaxed_in": "r²SCAN+rVV10", "starting_structure": "a calculated one from the Materials Project", "slab": {"atoms": 24, "thickness_A": 16.3, "surface_cell": {"a": 4.19, "b": 9.21, "gamma": 103.1}}}, "values": {"mean_surface_energy_J_per_m2": 0.67, "work_function_eV": [4.74, 3.55], "mean_tensile_surface_stress_averaged_over_directions_N_per_m": 0.4, "outer_atoms_move_out_from_slab_middle_A": [{"Se": 0.17}, {"In": -0.54}]}, "ground_state": {"method": "r²SCAN+rVV10", "program": "dft", "energy_above_hull_meV_per_atom": 9, "magnetic_order": "none"}, "notes_on_the_results": {"notes": ["Another cut of this face gives 0.66 J/m², as the mean of its two sides."]}, "run_times": {"this_property": ["The learned potential PET-OMat, first guess at the structure, which DFT may not use (6 atoms): 13 s on 4 vCPUs (AMD EPYC).", "The learned potential PET-OMat, screening and relaxations of candidate slabs, 3 runs (at most 112 atoms): from 2.0 min (1 face) to 3.7 min (13 faces) on 16 vCPUs (AMD EPYC), summing to 8.0 min.", "r²SCAN+rVV10 relaxation in a fixed cell (24 atoms, 49 k-points, cell with vacuum, 4 steps): 32 s on 16 vCPUs (AMD EPYC).", "r²SCAN+rVV10 single point, 2 runs: 80 s (24 atoms, 100 k-points, cell with vacuum) and 2.0 min (12 atoms, 800 k-points) on 4 vCPUs (AMD EPYC 9R45).", "r²SCAN+rVV10 single point with band energies (24 atoms, 100 k-points, bands at 17 k-points, cell with vacuum): 1.8 min on 4 vCPUs (Intel Xeon 6975P-C).", "r²SCAN+rVV10 relaxation in a fixed cell, 4 runs (cell with vacuum): from 1.7 min (24 atoms, 36 k-points, 5 steps) to 15 min (60 atoms, 20 k-points, 10 steps) on 16 vCPUs (Intel Xeon), summing to 21 min.", "r²SCAN+rVV10 single point, 5 runs: from 1.7 min (12 atoms, 700 k-points) to 6.7 min (60 atoms, 35 k-points, cell with vacuum) on 16 vCPUs (Intel Xeon), summing to 15 min.", "r²SCAN+rVV10 single point, 2 runs (6 atoms): 5.2 min (1,300 k-points) and 5.5 min (1,248 k-points) on 4 vCPUs (Intel Xeon).", "Together these used 13 vCPU-hours.", "These runs were for 5 cuts of its faces together."]}}